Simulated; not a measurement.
{"formula": "TlY(CO3)2", "space_group": "C2/c", "property": "band gap", "method": {"name": "HSE06, without phonons or spin–orbit coupling, but for the values that name the coupling", "program": "dft", "known_error": "In our tests on 56 compounds of Tl, Pb or Bi, HSE06 without spin–orbit coupling missed the measured gap by 0.5 eV on average, and was usually too wide."}, "notes": ["HSE06's band edges were sought on its k-mesh, at points where the ground state's bands lie at or near their edges, and where its own levels pointed to a narrower gap. So a place that symmetry doesn't fix is usually taken from those bands, and is only rough.", "The change that spin–orbit coupling makes to the gap is from HSE06 made self-consistent with it.", "In our tests on 16 gaps under 4 eV, HSE06 with the coupling was 0.2 eV narrower than measured on average, and it can be 1 eV narrower in an ionic crystal.", "Coordinates of k are in the reciprocal axes of the conventional cell."], "structure": {"cell": {"a": 8.8, "b": 9.305, "c": 7.059, "beta": 111.1}, "sites": [["Tl", "4e", 0, 0.1053, 0.25], ["Y", "4e", 0, 0.5973, 0.25], ["C", "8f", 0.2254, 0.3757, 0.2478], ["O", "8f", 0.0828, 0.3795, 0.1019], ["O", "8f", 0.1719, 0.2218, 0.7404], ["O", "8f", 0.2469, 0.023, 0.6201]], "relaxed_in": "r²SCAN", "starting_structure": "a calculated one from the Alexandria database"}, "values": {"band_gap_eV": 5.71, "gap_type": "indirect", "valence_top_at": "Γ", "conduction_bottom_at": "zone-boundary point k = (0.5, 0.5, 0)", "least_direct_gap_eV": 5.93, "least_direct_gap_at": "near k = (0.09, 1, −0.27)", "band_gap_with_spin_orbit_eV": 5.36, "least_direct_gap_with_spin_orbit_eV": 5.57}, "ground_state": {"method": "r²SCAN", "program": "dft", "energy_above_hull_meV_per_atom": 0, "band_gap_eV": 4.79, "band_gap_with_spin_orbit_eV": 4.53, "magnetic_order": "none"}, "run_times": {"this_property": ["HSE06 single point with band energies, 2 runs (20 atoms): 9 s (12 k-points, bands at 2 k-points) and 13 s (18 k-points, bands at 7 k-points) on 16 vCPUs (AMD EPYC).", "HSE06+SOC single point with band energies (20 atoms, 12 k-points, bands at 2 k-points): 53 s on 16 vCPUs (AMD EPYC).", "Together these used 20 vCPU-minutes."]}}